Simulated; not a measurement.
{"formula": "NaAgPuCl5", "space_group": "C2/c", "property": "magnetic ground state among collinear orders", "method": {"name": "r²SCAN+U (U = 1 eV on Pu)", "program": "dft", "known_error": "Our tests don't give its error for the magnetic order of a compound of Np or Pu, and it can choose the wrong order, or give one to a crystal that really has none."}, "notes": ["The moments are spins alone, and a site's is that within a sphere whose radius is about 0.4 of its atom's shortest bond.", "The values with spin–orbit coupling rest on a further run, with no atom moved and the spins started along c. All the others leave it out. A small change in an actinide's spin doesn't show that the coupling matters little.", "The moments on plutonium are the spins alone, without the orbital moment, which opposes the spin and is usually as large or larger. The real moments on plutonium, and their order, may be quite different, or they may vanish. With five 5f electrons plutonium's real moment is about 1 μB at most, and with six it is zero, so a larger spin here doesn't mean a larger real moment.", "With spin–orbit coupling a gap in r²SCAN+U is usually too narrow, so it needn't be nearer the real one than the gap without."], "caution": "Some of these results are doubtful; see the notes after them.", "values": {"magnetic_order": "ferromagnetic", "kind_of_order_is_decided_in_this_method": false, "net_moment_μB_per_formula_unit": 5.0, "magnetisation_T": 0.25, "site_moments_μB": {"Pu": 4.72}, "with_spin_orbit": {"sizes_of_spin_moments_μB": {"Pu": 4.56}, "net_spin_moment_μB_per_formula_unit": 4.86}, "without_it_on_the_same_k_points": {"sizes_of_spin_moments_μB": {"Pu": 4.72}, "net_spin_moment_μB_per_formula_unit": 5.0}, "list_of_orders": [{"order": "parallel spins", "energy_meV_per_magnetic_atom": 0}, {"order": "spins opposed in none of the Pu–Pu pairs at 4.94 Å and all at 7.55 Å", "energy_meV_per_magnetic_atom": 0.1}, {"order": "spins opposed in half of the Pu–Pu pairs at 4.94 Å and all at 7.55 Å", "energy_meV_per_magnetic_atom": 0.9}, {"order": "spins opposed in half of the Pu–Pu pairs at 4.94 Å and none at 7.55 Å", "energy_meV_per_magnetic_atom": 1.1}, {"order": "spins opposed in all of the Pu–Pu pairs at 4.94 Å and all at 7.55 Å", "energy_meV_per_magnetic_atom": 2.1}]}, "structure": {"cell": {"a": 7.82, "b": 12.919, "c": 9.878, "beta": 107.97}, "sites": [["Na", "4e", 0, 0.4324, 0.25], ["Ag", "4e", 0, 0.7134, 0.25], ["Pu", "4a", 0, 0, 0], ["Cl", "4e", 0, 0.0948, 0.25], ["Cl", "8f", 0.165, 0.4153, 0.953], ["Cl", "8f", 0.1837, 0.1657, 0.6416]], "relaxed_in": "r²SCAN+U (U = 1 eV on Pu)", "starting_structure": "a calculated one from the Alexandria database"}, "ground_state": {"method": "r²SCAN+U", "program": "dft", "energy_above_hull_meV_per_atom": 62}, "notes_on_the_results": {"notes": ["By their coarse meshes of k-points, the list's energies can be several meV off.", "The magnetic order is undecided, since the lowest states are too close to rank with confidence. One of them has opposed spins and no net moment, and the values are for another.", "This is the lowest state found from six collinear starts. The list's distances and energies, per Pu, are from rougher runs with fewer k-points, on the structure relaxed from parallel spins. With the full k-points, and relaxed only where that promised a gain, the best other state lies 0.1 meV per Pu higher. In the rougher runs, an opposed order at +2.1 meV per Pu has a gap in r²SCAN+U that is 0.10 eV wider than parallel spins'. The list leaves out further states, from +2.4 up.", "The electrons with a U may settle in several states, and this is the lowest that a search found in this cell."]}}